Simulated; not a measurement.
{"formula": "TaFeRuZn", "space_group": "F-43m", "property": "Mössbauer parameters", "of": {"nucleus": "99Ru"}, "method": {"name": "r²SCAN", "program": "dft", "known_error": "In our tests its isomer shifts missed 11 measured ones by 0.06 mm/s on average, of a range of 1.9."}, "notes": ["The parameters are for atoms at rest. Velocities are for the γ ray of 89.4 keV. The coupling is eQVzz, for the excited level's tabulated quadrupole moment Q of +231 mb (Stone, IAEA, INDC(NDS)-0833, 2021).", "The hyperfine field rests on the calculated magnetic order, leaves out its orbital and dipolar parts, which can be as large, and isn't given as a value. In our tests on two oxides, with parallel spins, it was 0.9 and 2.9 times the measured one.", "The isomer shift is against Ru metal, from the density at the nucleus by a straight line that is fitted to the measured shifts of 11 sites. Four of those are complex ions, which we calculated in salts of our own choice. We haven't compared this nucleus's calculated couplings with measured ones.", "Spin–orbit coupling is left out, which can move the gradients at and beside Ta. In our tests it moved some heavy elements' by next to nothing, and Bi's in Bi₂Se₃ by over half.", "The gradients are those of the magnetic state, whose order, uneven filling of the orbitals or slight distortion can give a site a gradient or an asymmetry that the structure's symmetry forbids.", "The remaining notes are on the crystal's structure and ground state.", "r²SCAN puts the magnetic metals Cr, Fe and Co too low in energy beside many of their compounds, so one that has been made can seem unstable, most of all where that element is among its competing phases.", "r²SCAN can give a metal moments that are too large, or that the real one lacks, and can choose the wrong order."], "caution": "The crystal's structure or ground state is in some doubt; see the notes after the results.", "values": {"sites": {"Ru": {"isomer_shift_mm_per_s": -0.13, "quadrupole_coupling_mm_per_s": 0.02, "Vzz_1e21_V_per_m2": 0.21, "asymmetry": 0, "Vzz_axis": "along ⟨100⟩", "contact_hyperfine_field_T": null}}}, "structure": {"cell": {"a": 6.076}, "sites": [["Ta", "4a", 0, 0, 0], ["Fe", "4c", 0.25, 0.25, 0.25], ["Ru", "4d", 0.75, 0.75, 0.75], ["Zn", "4b", 0.5, 0.5, 0.5]], "relaxed_in": "r²SCAN", "starting_structure": "a calculated one from the Open Quantum Materials Database"}, "ground_state": {"method": "r²SCAN", "program": "dft", "energy_above_hull_meV_per_atom": 131, "magnetic_order": "antiferromagnetic"}, "notes_on_the_results": {"notes": ["At Ru the calculation gives a contact hyperfine field of zero.", "By Löwdin's projections, Ru's d orbitals hold 7.57 electrons, and dxy + dx²−y² − (dxz + dyz)/2 − dz² is −0.03, with z along the axis of Vzz. These counts move charge from anions to cations, so they compare only between sites with like neighbours, and to about 0.03 electron. A positive imbalance makes Vzz more positive, but uneven p orbitals, which aren't counted, often outweigh it.", "The structure's symmetry would allow no gradient at Ru, but the magnetic order, or a distortion too slight to be shown, breaks that symmetry.", "The remaining notes are on the crystal's structure and ground state.", "In its magnetic order, a distortion strains the crystal by up to 3.0%, which is averaged out in the structure that is given."]}, "run_times": {"this_property": ["r²SCAN single point with electric field gradients, 2 runs (16 atoms, spin-polarised): 45 s (392 k-points) and 94 s (864 k-points) on 16 vCPUs (AMD EPYC).", "r²SCAN single point (16 atoms, 1,024 k-points, spin-polarised): 1.8 min on 16 vCPUs (AMD EPYC).", "Together these used 66 vCPU-minutes."]}}